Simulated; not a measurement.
{"formula": "K2Cu3CdF12", "space_group": "R-3m", "property": "electric field gradients and quadrupole couplings", "method": {"name": "r²SCAN", "program": "dft", "known_error": "In our tests on 74 crystals, none a known magnet or with a U, 83 quadrupole couplings lay typically 10% from the measured ones, but small ones can be far off, and in four salts with nearly degenerate d orbitals Fe's Mössbauer splittings were mostly 1.6 to 3 times too large."}, "notes": ["The gradients are for atoms at rest. Vzz is the tensor's principal value of largest size. A coupling is the size of eQVzz/h, for the isotope's tabulated quadrupole moment Q (Stone, IAEA, INDC(NDS)-0833, 2021). A site's number counts its element's sites in the structure's order.", "The remaining notes are on the crystal's structure and ground state.", "Without a U, r²SCAN can turn an insulating oxide or halide with moments into a metal.", "r²SCAN can give a metal moments that are too large, or that the real one lacks, and can choose the wrong order."], "caution": "Some of these results are doubtful; see the notes after them.", "values": {"sites": {"K": {"Vzz_1e21_V_per_m2": -0.39, "asymmetry": 0.85, "isotope": "39K", "quadrupole_coupling_size_MHz": 0.563, "highest_NQR_line_MHz": 0.313}, "Cu": {"Vzz_1e21_V_per_m2": -9.41, "asymmetry": 0.08, "Vzz_axis": "towards a neighbouring F", "isotope": "63Cu", "quadrupole_coupling_size_MHz": 50.1, "highest_NQR_line_MHz": 25.1}, "Cd": {"Vzz_1e21_V_per_m2": 11.5, "asymmetry": 0.1}, "F1": {"Vzz_1e21_V_per_m2": 16.0, "asymmetry": 0.25}, "F2": {"Vzz_1e21_V_per_m2": 11.3, "asymmetry": 0.6}}}, "structure": {"cell": {"a": 7.307, "c": 16.87}, "sites": [["K", "6c", 0, 0, 0.3788], ["Cu", "9d", 0.5, 0, 0.5], ["Cd", "3a", 0, 0, 0], ["F", "18h", 0.1289, 0.8711, 0.1669], ["F", "18h", 0.1627, 0.8373, 0.9446]], "relaxed_in": "r²SCAN", "starting_structure": "a calculated one from the Alexandria database"}, "ground_state": {"method": "r²SCAN", "program": "dft", "energy_above_hull_meV_per_atom": 12, "magnetic_order": "ferrimagnetic", "kind_of_order_is_decided_in_this_method": false}, "notes_on_the_results": {"notes": ["At Cu, a coarser mesh of k-points changes the gradient by 7%.", "Among the atoms of Cu, Vzz lies along 3 different directions.", "By Löwdin's projections, Cu's d orbitals hold 8.89 electrons, and dxy + dx²−y² − (dxz + dyz)/2 − dz² is −0.26, with z along the axis of Vzz. These counts move charge from anions to cations, so they compare only between sites with like neighbours, and to about 0.03 electron. A positive imbalance makes Vzz more positive, but uneven p orbitals, which aren't counted, often outweigh it.", "At K, Cd, F1 and F2, a coarser mesh of k-points may change the gradient by up to a quarter, or by 0.04 × 10²¹ V/m² where it is small.", "The gradients are those of the magnetic state, whose order, uneven filling of the orbitals or slight distortion can give a site a gradient or an asymmetry that the structure's symmetry forbids. Where it makes a site's atoms differ, the largest is given. Vzz runs from −9.41 to +3.59 at Cu, from +14.9 to +16.0 at F1 and from +10.3 to +11.3 at F2. An NQR line leaves out the hyperfine field of that order, which would split it.", "Where the asymmetry is near 1, Vzz's sign and axis say little.", "The remaining notes are on the crystal's structure and ground state.", "The magnetic order is undecided, since the lowest states are too close to rank with confidence.", "A non-collinear magnetic order, of which none was calculated, is likely to be lower.", "In its magnetic order, a distortion strains the crystal by up to 1.3% and shifts atoms by up to 0.08 Å, which is averaged out in the structure that is given.", "The ground state's Fermi level lies about 0.5 eV above a gap of about 0.4 eV, with 1 electron between them for every 18 atoms."]}, "run_times": {"this_property": ["r²SCAN single point with electric field gradients, 2 runs (18 atoms, spin-polarised): 33 s (7×7×7 k-mesh) and 2.9 min (9×9×9 k-mesh) on 16 vCPUs.", "r²SCAN single point (18 atoms, 484 k-points, spin-polarised): 3.9 min on 16 vCPUs (Intel Xeon).", "Together these used 1.9 vCPU-hours."]}}